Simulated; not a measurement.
{"formula": "Rb8I3Br4", "space_group": "C2/m", "property": "magnetic ground state among collinear orders", "method": {"name": "r²SCAN+rVV10", "program": "dft", "known_error": "On insulators without a U in our tests, it told rightly whether a magnet has a net moment or is an antiferromagnet in 124 of 135, missed measured ordered moments by 0.4 μB on average, and gave an order to 9 of 22 that really have none. Its competing phases and elements may have used any of our builds. Put on one zero, their energies agreed within 0.13 meV per atom in nine of ten, but about one magnetic run in fifty ended in another state."}, "notes": ["The moments are spins alone, and a site's is that within a sphere whose radius is about 0.4 of its atom's shortest bond.", "A label such as Rb2 counts that element's sites, in the structure's order.", "The values leave out spin–orbit coupling."], "caution": "Some of these results are doubtful; see the notes after them.", "structure": {"cell": {"a": 14.146, "b": 14.156, "c": 10.006, "beta": 134.94}, "sites": [["Rb", "4g", 0, 0.2561, 0], ["Rb", "4h", 0, 0.2528, 0.5], ["Rb", "4i", 0.2579, 0, 0.5115], ["Rb", "4i", 0.2601, 0, 0.0075], ["I", "2a", 0, 0, 0], ["I", "4e", 0.25, 0.25, 0], ["Br", "2b", 0, 0.5, 0], ["Br", "2d", 0, 0.5, 0.5], ["Br", "4f", 0.25, 0.25, 0.5]], "relaxed_in": "r²SCAN+rVV10", "starting_structure": "a calculated one from the Alexandria database"}, "values": {"magnetic_order": "antiferromagnetic", "kind_of_order_is_decided_in_this_method": true, "net_moment_μB_per_formula_unit": 0.0, "site_moments_μB": {"Rb2": [0.01, -0.01], "Rb3": [0.01, -0.01], "Rb4": [0.01, -0.01], "Br3": [0.01, -0.01]}, "list_of_orders": [{"order": "the ground state's order (spins opposed in all of the Rb3–Rb4 pairs at 4.83 Å, all of the Rb2–Rb4 pairs at 4.94 Å, all of the Rb4–Rb4 pairs at 6.90 Å, all of the Rb3–Rb3 pairs at 6.92 Å and half of the Rb2–Rb2 pairs at 7.08 Å)", "energy_meV_per_magnetic_atom": -2.5}, {"order": "spins opposed in none of the Rb3–Rb4 pairs at 4.83 Å, all of the Rb2–Rb4 pairs at 4.94 Å, none of the Rb4–Rb4 pairs at 6.90 Å, none of the Rb3–Rb3 pairs at 6.92 Å and all of the Rb2–Rb2 pairs at 7.08 Å", "energy_meV_per_magnetic_atom": -2.2}, {"order": "spins opposed in all of the Rb3–Rb4 pairs at 4.83 Å, none of the Rb2–Rb4 pairs at 4.94 Å, all of the Rb4–Rb4 pairs at 6.90 Å, all of the Rb3–Rb3 pairs at 6.92 Å and half of the Rb2–Rb2 pairs at 7.08 Å", "energy_meV_per_magnetic_atom": -2.2}, {"order": "parallel spins", "energy_meV_per_magnetic_atom": 0}]}, "ground_state": {"method": "r²SCAN+rVV10", "program": "dft", "energy_above_hull_meV_per_atom": 36}, "notes_on_the_results": {"notes": ["By their coarse meshes of k-points, the list's energies can be several meV off.", "Spins are opposed in all of the Rb3–Rb4 pairs at 4.83 Å and in all of the Rb2–Rb4 pairs at 4.94 Å. Each spin is spread over several atoms or lies between them. The spin density's absolute value adds up to 0.92 μB per formula unit, and the moments within atomic spheres, without their signs, to 0.09. The state that counts as parallel spins has a net moment of 0.99 μB per formula unit.", "This is the lowest state found from 18 collinear starts. The list's distances and energies, per magnetic atom, are from rougher runs with fewer k-points, on the structure relaxed from parallel spins. With the full k-points, and relaxed only where that promised a gain, this state lies 2.5 meV per magnetic atom below parallel spins. Relaxing this order promised next to no gain, so its structure is the one to which the parallel start relaxed. Most of the moment lies outside the spheres of the atoms that count as magnetic, so these energies aren't couplings between those atoms' spins. The list leaves out the starts that lost their opposed spins, or that were compared only on other k-points, and some higher states. In the list, the state at 0 is a metal. The atoms that count as magnetic here are 3/4 of the Rb."]}}